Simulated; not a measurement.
{"formula": "Y2Pd4Zn5", "space_group": "Fmmm", "property": "Bader charges", "method": {"name": "r²SCAN, with Bader's analysis of the density", "program": "our DFT code", "known_error": "In our tests on over 100 crystals, our DFT code's and VASP's mean charges of an element differed by 0.01 e in the median, and by about 0.3 e at most, in perchlorates, where our DFT code's match a calculation with all the electrons."}, "notes": ["Sites are numbered by element in the order of the structure's list, and are given only where an element's atoms differ by 0.05 e or more.", "A Bader charge is not an oxidation state: in a salt it's usually smaller, and in an alloy it also counts how the atoms share the space.", "Our own script averages the atoms' charges, and gives any maximum of the density on a bond between two like atoms of a non-metal or metalloid to those atoms.", "Electrons between the atoms, as in an electride, count as an atom's unless the density has a maximum there."], "values": {"mean_charges_e": {"Y": 1.77, "Pd": -0.92, "Zn": 0.03}, "charges_of_unlike_sites_e": {"Zn1": 0.1, "Zn2": 0.09, "Zn3": -0.07}, "mean_basin_volumes_Å3": {"Y": 16.4, "Pd": 21.0, "Zn": 15.8}}, "structure": {"cell": {"a": 5.225, "b": 9.024, "c": 16.61}, "sites": [["Y", "8i", 0, 0, 0.3562], ["Pd", "16m", 0, 0.162, 0.1274], ["Zn", "4a", 0, 0, 0], ["Zn", "8e", 0.25, 0.25, 0], ["Zn", "8f", 0.25, 0.25, 0.25]], "relaxed_in": "r²SCAN", "starting_structure": "a calculated one from the Alexandria database"}, "ground_state": {"method": "r²SCAN", "program": "our DFT code", "energy_above_hull_meV_per_atom": 54, "magnetic_order": "none"}, "run_times": {"this_property": ["Our DFT code, r²SCAN single point with Bader charges (11 atoms, 448 k-points): 90 s on 4 vCPUs (Intel Xeon)."]}}